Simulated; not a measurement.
{"formula": "Tl3Pb2NpS6", "space_group": "C2/m", "property": "magnetic ground state among collinear orders", "method": {"name": "r²SCAN+rVV10", "program": "dft", "known_error": "On compounds of Ce, Yb and the actinides in our tests, it told rightly whether a magnet has a net moment or is an antiferromagnet in 29 of 41, and gave moments to 30 of 43 that have no magnetic order."}, "notes": ["The moments are spins alone, and a site's is that within a sphere whose radius is about 0.4 of its atom's shortest bond.", "A label such as S1 counts that element's sites, in the structure's order.", "The values with spin–orbit coupling rest on a further run, with no atom moved and the spins started along c. All the others leave it out. A small change in an actinide's spin doesn't show that the coupling matters little.", "A partly filled 5f shell has several states in r²SCAN, and a calculation can end in one that is up to 0.1 eV per atom above the lowest, with another gap and another ranking of the magnetic orders.", "The moments on neptunium are the spins alone, without the orbital moment, which opposes the spin and is usually as large or larger. The real moments on neptunium, and their order, may be quite different, or they may vanish.", "r²SCAN puts the filled 5f levels of neptunium too high and the empty ones too low, so the real gap may be much wider than r²SCAN's.", "With spin–orbit coupling a gap in r²SCAN+rVV10 is usually too narrow, so it needn't be nearer the real one than the gap without."], "caution": "Some of these results are doubtful; see the notes after them.", "structure": {"cell": {"a": 7.261, "b": 12.418, "c": 7.58, "beta": 108.16}, "sites": [["Tl", "2a", 0, 0, 0], ["Tl", "4g", 0, 0.3285, 0], ["Pb", "4h", 0, 0.1643, 0.5], ["Np", "2d", 0, 0.5, 0.5], ["S", "4i", 0.2735, 0, 0.7205], ["S", "8j", 0.2166, 0.35, 0.7043]], "relaxed_in": "r²SCAN+rVV10", "starting_structure": "a calculated one from the Alexandria database"}, "values": {"magnetic_order": "antiferromagnetic", "kind_of_order_is_decided_in_this_method": true, "net_moment_μB_per_formula_unit": 0.0, "site_moments_μB": {"Np": [2.45, -2.45], "S1": [0.05, -0.05], "S2": [0.09, -0.09]}, "with_spin_orbit": {"sizes_of_spin_moments_μB": {"Np": 2.24}}, "without_it_on_the_same_k_points": {"sizes_of_spin_moments_μB": {"Np": 2.45}}, "list_of_orders": [{"order": "the ground state's order (spins opposed in half of the Np–Np pairs at 7.19 Å and none at 7.59 Å)", "energy_meV_per_magnetic_atom": -8.2}, {"order": "spins opposed in none of the Np–Np pairs at 7.19 Å and all at 7.59 Å", "energy_meV_per_magnetic_atom": -7.5}, {"order": "spins opposed in all of the Np–Np pairs at 7.19 Å and all at 7.59 Å", "energy_meV_per_magnetic_atom": -7.3}, {"order": "spins opposed in half of the Np–Np pairs at 7.19 Å and all at 7.59 Å", "energy_meV_per_magnetic_atom": -4.3}, {"order": "parallel spins", "energy_meV_per_magnetic_atom": 0}]}, "ground_state": {"method": "r²SCAN+rVV10", "program": "dft", "energy_above_hull_meV_per_atom": 22}, "notes_on_the_results": {"notes": ["By their coarse meshes of k-points, the list's energies can be several meV off.", "Spins are opposed in half of the Np–Np pairs at 7.19 Å and in all at 7.26 Å. The spins form alternating (110) layers, 6.0 Å apart. With its spins parallel, the net moment is 2.00 μB per formula unit, which counts the spin outside the spheres too.", "This is the lowest state found from seven collinear starts. The list's distances and energies, per Np, are from rougher runs with fewer k-points, on the structure to which parallel spins first relaxed. With the two compared states relaxed and with the full k-points, this state lies 8.2 meV per Np below parallel spins. The list leaves out further states, from −3.7 up.", "Parallel spins gain 11.3 meV per Np by a distortion that changes the crystal's symmetry, to which an opposed order led, and the comparison allows for that. Much of that gain may come from another filling of the f orbitals, and not from the atoms' moves.", "In its magnetic order, a distortion shifts atoms by up to 0.02 Å, which is averaged out in the structure that is given."]}}